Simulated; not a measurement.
{"property": "formation energy and charge levels of a defect in a 2D semiconductor or insulator", "host": "monolayer SnS₂ (1T)", "formula": "SnS2", "defect": "Cl on a site of S beside Cl on a site of S in the same plane of atoms", "symbol": "Cl_S–Cl_S", "series": ["Atoms on a site of S, beside another of the same in the same plane of atoms, in monolayer SnS₂, with what is put in changing", "Monolayers with Cl on the site of an anion beside Cl on the site of an anion in the same plane of atoms, with the host changing"], "method": "Plane-wave PAW DFT in our DFT code, on a free-standing monolayer that repeats only in its plane, with no symmetry and no vibrations. r²SCAN+rVV10 made 79 rough relaxations in a cell of 36 sites at one k-point, from different sites, remade bonds, random moves and net spins, and from the lowest neutral shapes among 120 relaxations in a learned potential. The search had no starts from the learned potential PET-MAD. In 3,051 other cases its starts gave a neutral form over 0.1 eV (4% of a typical gap) below the other first starts' in 1.0%, and such a form of another defect in 2.4%. That test covered only neutral states. r²SCAN+rVV10 relaxed the lowest few at each charge in the main cell of 108 sites at Γ, and HSE06, which has no dispersion here, relaxed the lowest few of those, and each charge's shape at the next. r²SCAN+rVV10 also tried HSE06's lowest. rev-vdW-DF2 relaxed only r²SCAN+rVV10's lowest, or failing that HSE06's. Each of these three functionals has its own lattice, which is held. Forces were brought under 0.025 eV/Å. The charges from −2 to +2 were tried. The screened hybrid is a single point on HSE06's structure. It is r²SCAN with a share of exact exchange that follows the sheet's calculated screening, from 13% at short range to 100% at long range. Spin–orbit coupling is only in the values that name it, which are single points with any moment along the normal. Each listed charge's lowest state in the main cell was tested by our DFT code's search for lower electronic states. A charged cell is corrected to a lone defect by our own form of the dielectric-slab correction (after Komsa and others, Phys. Rev. X 4, 031044), with r²SCAN+rVV10's static polarisabilities and the far atoms' potentials.", "lab_check_and_known_error": "This kind missed its lab check for levels, sites and ionisation energies, and passed it for the type of doping. The levels were measured by tunnelling in Mo and W dichalcogenides on substrates, while these sheets are free, and are themselves uncertain by 0.1 to 0.35 eV. With spin–orbit shifts added, HSE06's one-electron levels missed 21 measured depths by 0.30 eV on average (14% of the gap, against a mark of 10%), mostly by being shallower, and ordered 87% of clearly different pairs rightly. Its charge transition levels missed 12 by 0.29 eV (15%), the screened hybrid's by 0.27 (14%), and both ordered only 55% rightly. HSE06 had the measured type of doping in 24 of 26 cases, and the site, shape or spin in 10 of 14, some of them measured on thicker crystals, and two hosts' ionisation energies missed by 3% on average. Before doubtful measurements were set aside those were 25 of 29, 10 of 15 and, for three hosts, 6%. No formation energy was checked against a measurement. In r²SCAN+rVV10, and mostly in Mo and W dichalcogenides, a cell about twice as large moved formation energies and levels by 0.02 eV on average (under 1% of the mean energy or gap), though a shallow carrier's can move by 0.2. In that functional VASP repeated 49 formation energies to 0.02 eV on average (0.7% of their mean size), and 99 levels to under 0.01 eV (0.3% of the gap). In 59 cases from across this kind, a search with three times the starts found an HSE06 state that was over 0.1 eV lower (4% of a typical gap) at 10 of 195 charges, by up to 0.85 eV, though at none in a Mo or W dichalcogenide.", "definitions": "A defect counts as named while its guests stay near their sites and no other atom leaves its own by most of a bond. Other defects of the same atoms, such as swaps, weren't searched in full. Charge transition levels are thermodynamic, between the lowest shapes and spins found at each charge, and include the weakly screened energy of charging a sheet in vacuum. Of the band gaps, only the screened hybrid's and G₀W₀'s have that energy too, so a level just beyond another method's edge (a negative depth) can be inside a free sheet's gap. The screened hybrid's depths can be a few tenths of an eV too large, as its gap is mostly wider than G₀W₀'s and lacks spin–orbit coupling. A substrate or a dielectric would narrow the gap, and make donors and acceptors shallower. A carrier spreads over the cell if its mean weight on the outer half of the atoms is over 60% of that on all. A charge that is only such a carrier isn't counted, and a method that doesn't hold a charge has no value for its levels. A defect that is positive at mid-gap acts as a donor, and one that is negative as an acceptor, while a neutral one may still be a deep trap. There two charges are given where a level lies within 0.1 eV, and a neutral defect's spread carrier counts as given up. The screening length is 2π times the in-plane polarisability. One-electron levels are Kohn–Sham eigenvalues above that method's valence band, aligned by the far atoms with no charge correction. They're among the ten bands on either side of the last filled one, less those that spread over the cell. Without spin or spin–orbit coupling each holds two electrons. HSE06's solid reservoirs have r²SCAN+rVV10's cells, which are scaled to its own minimum unless they hold layers, chains or molecules. In a limit that is rich in one of the host's elements, the monolayer sets the other's, and no further compound is considered. A method in which the monolayer is unstable against its elements has no such limits. Heights count from the bent sheet, and nearest atoms are in Å from the defect's middle, with z along the normal. Moments are Hirshfeld's. A small v is a vacancy.", "notes": ["At the charge -1, HSE06 didn't hold a further electron at the defect.", "At the charge -2, r²SCAN+rVV10 didn't hold a further electron at the defect."], "host_values": {"lattice_constants_Å": {"HSE06": [3.66], "r²SCAN+rVV10": [3.655], "rev-vdW-DF2": [3.683]}, "bonds_in_HSE06_Å": {"Sn–S": [2.56]}, "band_gap_eV": {"HSE06": 2.52, "screened hybrid": 3.58, "r²SCAN+rVV10": 1.95, "rev-vdW-DF2": 1.48, "r²SCAN+rVV10 with spin–orbit coupling": 1.96, "G₀W₀ from r²SCAN, on HSE06's structure": 3.38}, "valence_band_from_the_vacuum_eV": {"HSE06": -7.44, "screened hybrid": -8.03, "r²SCAN+rVV10": -7.11, "rev-vdW-DF2": -6.95, "r²SCAN+rVV10 with spin–orbit coupling": -7.11}, "static_screening_length_in_r²SCAN+rVV10_Å": 46.2, "carriers_trapped_by_the_perfect_sheet": {"about": "In the same cells and methods, the sheet with no defect was searched for a pair of holes or of electrons that traps itself, from joined atoms and broken bonds, and in HSE06 for a single carrier, from a few distortions. A positive depth means that they are lower trapped than in the band, and a negative one that the state is metastable. No barrier to trapping was calculated, and none of this was checked against a measurement.", "states": [{"carriers": "two holes", "structure_in_HSE06": "Of the host's atoms, these have drawn together: S–S from 3.66 to 2.11 Å. Of the host's atoms, these have drawn apart: S–Sn from 2.56 to 3.73 Å and S–Sn from 2.56 to 3.74 Å. The sheet bends by 0.2 Å across the cell.", "transition": "(+2/0)", "above_the_valence_band_eV": {"HSE06": 0.08, "screened hybrid": 0.51, "r²SCAN+rVV10": -0.37}}]}, "formation_energy_eV_per_formula_unit": {"HSE06": -1.36, "r²SCAN+rVV10": -1.38, "rev-vdW-DF2": -1.11}}, "formation_energy_when_neutral_eV": {"from Cl₂ gas and α-S": {"HSE06": -0.46, "r²SCAN+rVV10": -0.85, "rev-vdW-DF2": -1.26}, "on the two limits": "They are lower bounds, since a guest's own compounds with the host's elements may form first, which can raise them by several eV.", "Sn-rich, with Cl from Cl₂ gas": {"HSE06": -1.82, "r²SCAN+rVV10": -2.23, "rev-vdW-DF2": -2.37}, "S-rich, with Cl from Cl₂ gas": {"HSE06": -0.46, "r²SCAN+rVV10": -0.85, "rev-vdW-DF2": -1.26}}, "energy_to_part_it_into_its_two_neutral_defects_eV": {"HSE06": 0.62, "r²SCAN+rVV10": 0.24, "rev-vdW-DF2": 0.16}, "charge_with_the_Fermi_level_at_mid_gap": {"HSE06": "+2 or +1", "screened hybrid": "+2 or +1", "r²SCAN+rVV10": "+1", "rev-vdW-DF2": "+1"}, "charges_stable_within_the_gap": {"HSE06": [2, 1, 0], "screened hybrid": [2, 1, 0]}, "charge_transition_levels": [{"transition": "(+2/+1)", "from_the_vacuum_eV": {"HSE06": -6.24, "screened hybrid": -6.3, "r²SCAN+rVV10": -6.31, "rev-vdW-DF2": -6.54, "r²SCAN+rVV10 with spin–orbit coupling": -6.31}, "above_the_valence_band_eV": {"HSE06": 1.21, "screened hybrid": 1.73, "r²SCAN+rVV10": 0.8, "rev-vdW-DF2": 0.4, "r²SCAN+rVV10 with spin–orbit coupling": 0.8}, "below_the_conduction_band_eV": {"HSE06": 1.32, "screened hybrid": 1.86, "r²SCAN+rVV10": 1.15, "rev-vdW-DF2": 1.08, "r²SCAN+rVV10 with spin–orbit coupling": 1.15}}, {"transition": "(+1/0)", "from_the_vacuum_eV": {"HSE06": -5.87, "screened hybrid": -5.87, "r²SCAN+rVV10": -5.82, "rev-vdW-DF2": -6.07, "r²SCAN+rVV10 with spin–orbit coupling": -5.81}, "above_the_valence_band_eV": {"HSE06": 1.58, "screened hybrid": 2.15, "r²SCAN+rVV10": 1.29, "rev-vdW-DF2": 0.87, "r²SCAN+rVV10 with spin–orbit coupling": 1.3}, "below_the_conduction_band_eV": {"HSE06": 0.95, "screened hybrid": 1.43, "r²SCAN+rVV10": 0.66, "rev-vdW-DF2": 0.61, "r²SCAN+rVV10 with spin–orbit coupling": 0.66}}], "agreement_of_the_methods": "HSE06, r²SCAN+rVV10 and rev-vdW-DF2 agree on the sign of the formation energy from the elements, and span 0.80 eV, or 63% of the largest. HSE06, screened hybrid, r²SCAN+rVV10 and rev-vdW-DF2 agree on its charge at mid-gap, though a level lies close to there. From the vacuum, the 4 functionals' (+2/+1) levels span 0.30 eV, or 12% of HSE06's gap. From the vacuum, the 4 functionals' (+1/0) levels span 0.25 eV, or 10% of HSE06's gap.", "states": [{"charge": 2, "method": "HSE06", "net_spin_μB": 0, "structure": "One Cl lies 0.08 Å outwards and 0.06 Å sideways from a site of S, with 3 Sn at 2.69, 2.76 and 2.83 Å. One Cl lies 0.09 Å outwards and 0.07 Å sideways from a site of S, with 3 Sn at 2.68, 2.76 and 2.84 Å. The two sites are 3.66 Å apart, in one plane of atoms. The Cl and the other Cl are 3.56 Å apart.", "Bader_charges_e": ["Cl -0.63", "Cl -0.63"], "one_electron_levels_in_the_gap_eV": {"HSE06": [], "r²SCAN+rVV10 with spin–orbit coupling": []}, "charge_correction_eV": 2.38, "nearest_atoms": ["Cl 0.89 -1.54 1.48", "Cl -0.89 1.54 1.48", "Sn -0.99 -0.57 -0.18", "Sn 2.89 -0.46 -0.08", "Sn 1.05 2.74 -0.08", "Sn 0.95 -3.84 -0.16", "Sn -2.86 2.75 -0.16", "S 0.90 0.52 -1.38", "S -2.65 -1.53 1.39", "S -0.88 3.65 -1.43", "S 2.73 -2.58 -1.44", "S -4.51 1.62 1.37", "S -0.85 -4.71 1.37", "S -2.73 4.72 1.40", "S 2.72 -4.72 1.40", "S 4.57 -1.55 1.43", "S 0.94 4.73 1.43", "S 2.75 1.59 1.40", "S -0.86 -2.65 -1.52", "S -2.73 0.59 -1.52"]}, {"charge": 1, "method": "HSE06", "net_spin_μB": 1, "structure": "One Cl lies 0.14 Å outwards and 0.19 Å sideways from a site of S, with 3 Sn at 2.70, 2.73 and 2.90 Å. One Cl lies 0.15 Å outwards and 0.19 Å sideways from a site of S, with 3 Sn at 2.70, 2.73 and 2.90 Å. The two sites are 3.66 Å apart, in one plane of atoms. The Cl and the other Cl are 4.00 Å apart.", "largest_moments_μB": ["Sn 0.29", "S 0.16", "S 0.15", "S 0.07", "S 0.07"], "Bader_charges_e": ["Cl -0.63", "Cl -0.63"], "one_electron_levels_in_the_gap_eV": {"HSE06": ["1.54: up, filled, 54% on S, 35% on Sn, 11% on Cl", "2.34: down, empty, 60% on S, 36% on Sn, 5% on Cl"], "r²SCAN+rVV10 with spin–orbit coupling": ["1.46: filled", "1.79: empty"]}, "charge_correction_eV": 0.6, "nearest_atoms": ["Cl 1.00 -1.73 1.57", "Cl -1.00 1.73 1.58", "Sn -1.10 -0.63 -0.10", "Sn 0.94 2.66 -0.05", "Sn 2.77 -0.52 -0.06", "Sn -2.94 2.67 -0.08", "Sn 0.84 -3.88 -0.10", "S 4.49 -1.61 1.43", "S 2.65 -4.81 1.41", "S 0.85 4.70 1.44", "S -2.84 4.70 1.42", "S -0.99 3.60 -1.41", "S 2.63 -2.66 -1.43", "S 0.89 0.52 -1.39", "S -2.89 0.54 -1.46", "S -0.98 -2.77 -1.47", "S -0.96 -4.80 1.43", "S -4.64 1.57 1.44", "S 2.67 1.54 1.44", "S -2.90 -1.68 1.48"], "next_states_found": [{"higher_by_eV": {"HSE06": 0.24}, "net_spin_μB": 1, "structure": "One Cl lies 0.09 Å outwards and 0.06 Å sideways from a site of S, with 3 Sn at 2.70, 2.74 and 2.84 Å. One Cl lies 0.09 Å outwards and 0.07 Å sideways from a site of S, with 3 Sn at 2.70, 2.75 and 2.84 Å. The two sites are 3.66 Å apart, in one plane of atoms. The Cl and the other Cl are 3.53 Å apart."}]}, {"charge": 0, "method": "HSE06", "net_spin_μB": 0, "structure": "One Cl lies 0.27 Å outwards and 0.53 Å sideways from a site of S, with 2 Sn at 2.69 and 2.72 Å. From it, that site's other neighbours are 1 Sn at 2.96 Å. One Cl lies 0.26 Å outwards and 0.53 Å sideways from a site of S, with 2 Sn at 2.69 and 2.72 Å. From it, that site's other neighbours are 1 Sn at 2.96 Å. The two sites are 3.66 Å apart, in one plane of atoms. The sheet bends by 0.2 Å across the cell. The Cl and the other Cl are 4.57 Å apart.", "Bader_charges_e": ["Cl -0.65", "Cl -0.65"], "one_electron_levels_in_the_gap_eV": {"HSE06": ["1.25: filled, 55% on S, 34% on Sn, 12% on Cl"], "r²SCAN+rVV10 with spin–orbit coupling": ["1.28 (×2): filled"]}, "nearest_atoms": ["Cl 1.14 -1.98 1.85", "Cl -1.14 1.98 1.85", "Sn -1.22 -0.70 0.61", "Sn 0.67 -3.95 0.09", "Sn -3.09 2.56 0.08", "Sn 2.61 -0.59 0.04", "Sn 0.79 2.56 0.03", "S 0.73 4.66 1.46", "S 4.40 -1.69 1.46", "S 2.54 -4.95 1.47", "S -3.02 4.68 1.47", "S -1.14 -2.75 -1.11", "S -2.96 0.39 -1.11", "S 0.71 0.41 -1.20", "S 2.45 -2.75 -1.32", "S -1.16 3.50 -1.32", "S -1.12 -4.95 1.61", "S -4.85 1.51 1.61", "S 2.57 1.49 1.54"], "next_states_found": [{"higher_by_eV": {"HSE06": 0.54}, "net_spin_μB": 2, "structure": "One Cl lies 0.16 Å outwards and 0.18 Å sideways from a site of S, with 3 Sn at 2.69, 2.75 and 2.90 Å. One Cl lies 0.16 Å outwards and 0.18 Å sideways from a site of S, with 3 Sn at 2.69, 2.75 and 2.90 Å. The two sites are 3.66 Å apart, in one plane of atoms. The Cl and the other Cl are 3.95 Å apart."}]}], "lowest_neutral_shapes_of_the_search": [{"method": "r²SCAN+rVV10, roughly, in the small cell", "above_the_lowest_eV": 0.0, "net_spin_μB": 0, "structure": "One Cl lies 0.24 Å outwards and 0.50 Å sideways from a site of S, with 2 Sn at 2.68 and 2.72 Å. From it, that site's other neighbours are 1 Sn at 2.95 Å. One Cl lies 0.24 Å outwards and 0.50 Å sideways from a site of S, with 2 Sn at 2.68 and 2.72 Å. From it, that site's other neighbours are 1 Sn at 2.94 Å. The two sites are 3.65 Å apart, in one plane of atoms. The Cl and the other Cl are 4.52 Å apart."}, {"method": "r²SCAN+rVV10, roughly, in the small cell", "above_the_lowest_eV": 0.44, "net_spin_μB": 0, "structure": "One Cl lies 0.09 Å sideways from a site of S, with 3 Sn at 2.70, 2.73 and 2.83 Å. One Cl lies 0.19 Å outwards and 0.53 Å sideways from a site of S, with 2 Sn at 2.65 and 2.72 Å. From it, that site's other neighbours are 1 Sn at 3.01 Å. The two sites are 3.66 Å apart, in one plane of atoms. The Cl and the other Cl are 3.27 Å apart."}, {"method": "r²SCAN+rVV10, roughly, in the small cell", "above_the_lowest_eV": 0.46, "net_spin_μB": 2, "structure": "One Cl lies 0.13 Å outwards and 0.18 Å sideways from a site of S, with 2 Sn at 2.68 and 2.71 Å. From it, that site's other neighbours are 1 Sn at 2.95 Å. One Cl lies 0.23 Å outwards and 0.23 Å sideways from a site of S, with 1 Sn at 2.60 Å. From it, that site's other neighbours are 2 Sn at 2.92 Å. The two sites are 3.65 Å apart, in one plane of atoms. The Cl and the other Cl are 3.77 Å apart."}, {"method": "r²SCAN+rVV10, roughly, in the small cell", "above_the_lowest_eV": 0.49, "net_spin_μB": 0, "structure": "One Cl lies 0.18 Å outwards and 0.52 Å sideways from a site of S, with 2 Sn at 2.65 and 2.72 Å. From it, that site's other neighbours are 1 Sn at 2.94 Å. One Cl lies 0.09 Å outwards and 0.06 Å sideways from a site of S, with 3 Sn at 2.75 and 2.77 (×2) Å. The two sites are 3.65 Å apart, in one plane of atoms. The Cl and the other Cl are 3.65 Å apart."}], "run_times": ["r²SCAN+rVV10 single point in our DFT code (36 atoms): 12 s on 4 vCPUs (AMD EPYC).", "r²SCAN+rVV10 rough relaxations of the search, up to eight in turn, in our DFT code, 17 runs (36 atoms): 26 to 616 s each on 4 vCPUs (AMD EPYC 9755).", "relaxations with a learned potential, and not DFT (36 atoms): 10 s on one shared H100.", "r²SCAN+rVV10 single point in our DFT code, 5 runs (108 atoms): 27 to 122 s each on 16 vCPUs (AMD EPYC, AMD EPYC 9755).", "r²SCAN+rVV10 relaxation in our DFT code, 9 runs (108 atoms): 110 to 536 s each on 16 vCPUs (AMD EPYC 9755).", "HSE06 single point in our DFT code (108 atoms): 14 s on one H100.", "HSE06 relaxation in our DFT code, 9 runs (108 atoms): 12 to 21 s each on one H100.", "HSE06 search for a lower electronic state in our DFT code, 3 runs (108 atoms): 25 to 33 s each on one H100.", "r²SCAN+rVV10 search for a lower electronic state in our DFT code, 3 runs (108 atoms): 184 to 285 s each on 16 vCPUs (AMD EPYC 9755).", "screened hybrid single point in our DFT code (108 atoms): 26 s on one H200.", "screened hybrid single point with a search for a lower electronic state in our DFT code, 3 runs (108 atoms): 33 to 80 s each on one H100.", "rev-vdW-DF2 single point in our DFT code (108 atoms): 23 s on 16 vCPUs (AMD EPYC).", "rev-vdW-DF2 relaxation with a search for a lower electronic state in our DFT code, 3 runs (108 atoms): 117 to 343 s each on 16 vCPUs (AMD EPYC 9755).", "r²SCAN+rVV10 spin–orbit single point in our DFT code (108 atoms): 13 s on one H200.", "r²SCAN+rVV10 spin–orbit single point with a search for a lower electronic state in our DFT code, 3 runs (108 atoms): 11 to 26 s each on one H100."]}